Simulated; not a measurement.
{"formula": "ZnGa2Te2Se2", "space_group": "P1", "property": "dielectric response", "method": {"name": "r²SCAN perturbation theory for the field, and r²SCAN+rVV10 finite displacements for the vibrations, at 0 K", "program": "dft", "known_error": "In our tests against measurements, in r²SCAN, electronic permittivities of main-group and closed-shell compounds were typically 4% too high (65 crystals), and static ones under 20 were 4% off (85, mostly measured at room temperature)."}, "notes": ["The indices and the reflectance, at normal incidence, hold well below the gap and above the vibrations, and the polarisability is by Clausius and Mossotti's relation. A single permittivity is a mean over directions, and the single index and the reflectance follow from the mean electronic permittivity. The principal indices are listed lowest first, and the birefringence is their spread.", "Tensors have x along a and y in the plane of a and b, and a Born tensor is that of the atom at its site's listed position, with a row for each direction of the field. An element's sites are numbered in the structure's order.", "The listed frequencies are harmonic, at Γ and transverse, with each degenerate set given once. Stability away from Γ wasn't calculated.", "The static permittivity is for a cell that keeps its shape, so it leaves out any part from a piezoelectric strain.", "The values leave out spin–orbit coupling.", "The remaining notes are on the crystal's structure and ground state.", "The gap in r²SCAN+rVV10 is typically 20 to 30% too narrow, by our tests.", "With spin–orbit coupling a gap in r²SCAN+rVV10 is usually too narrow, so it needn't be nearer the real one than the gap without."], "values": {"static_permittivity": 10.9, "electronic_permittivity": 8.04, "ionic_permittivity": 2.87, "refractive_index": 2.83, "principal_refractive_indices": [2.793, 2.799, 2.911], "birefringence": 0.119, "reflectance_below_the_gap": 0.229, "electronic_polarisability_Å3_per_formula_unit": 31.5, "static_permittivity_tensor": [[10.5, 0, 0.1], [0, 10.8, -0.2], [0.1, -0.2, 11.4]], "electronic_permittivity_tensor": [[7.8, -0.02, 0.02], [-0.02, 8.03, -0.3], [0.02, -0.3, 8.27]], "born_charges_e": [{"site": "Zn", "mean": 2.07, "tensor": [[2.14, 0.34, 0.03], [-0.33, 2.2, -0.04], [-0.11, 0.01, 1.87]]}, {"site": "Ga1", "mean": 2.61, "tensor": [[2.42, 0.2, -0.02], [-0.23, 2.41, -0.01], [0.05, 0.01, 3.0]]}, {"site": "Ga2", "mean": 2.59, "tensor": [[2.58, -0.56, -0.02], [0.56, 2.63, -0.04], [0.14, 0.08, 2.56]]}, {"site": "Te1", "mean": -1.55, "tensor": [[-1.36, -0.4, 0.22], [-0.45, -1.71, -0.34], [0.31, -0.3, -1.6]]}, {"site": "Te2", "mean": -1.47, "tensor": [[-1.63, 0.39, -0.28], [0.44, -1.32, -0.49], [-0.36, -0.57, -1.46]]}, {"site": "Se1", "mean": -2.13, "tensor": [[-2.2, 0.41, 0.61], [0.42, -1.98, 0.33], [0.41, 0.27, -2.21]]}, {"site": "Se2", "mean": -2.11, "tensor": [[-1.95, -0.37, -0.54], [-0.4, -2.22, 0.58], [-0.44, 0.5, -2.16]]}], "infrared_active_frequencies_cm-1": [69, 71, 83, 91, 92, 113, 125, 155, 170, 176, 185, 197, 205, 214, 220, 228, 234, 242], "permittivity_that_each_adds": [0.06, 0.08, 0.01, 0.0, 0.01, 0.25, 0.0, 0.05, 0.02, 0.25, 0.2, 0.49, 0.08, 0.23, 0.38, 0.21, 0.34, 0.19], "other_optical_frequencies_cm-1": [], "highest_polar_longitudinal_frequency_cm-1": 259}, "structure": {"cell": {"a": 5.717, "b": 5.787, "c": 6.928, "alpha": 113.6, "beta": 113.98, "gamma": 90.07}, "sites": [["Zn", "1a", 0, 0, 0], ["Ga", "1a", 0.2722, 0.7675, 0.4973], ["Ga", "1a", 0.4993, 0.535, 0.9952], ["Te", "1a", 0.0995, 0.1506, 0.7246], ["Te", "1a", 0.868, 0.3905, 0.2714], ["Se", "1a", 0.3942, 0.9025, 0.2544], ["Se", "1a", 0.6319, 0.6291, 0.7386]], "relaxed_in": "r²SCAN+rVV10", "starting_structure": "a calculated one from the Open Quantum Materials Database"}, "ground_state": {"method": "r²SCAN+rVV10", "program": "dft", "energy_above_hull_meV_per_atom": 15, "magnetic_order": "none"}, "notes_on_the_results": {"notes": ["Of the 2.87 that the ions add to the mean permittivity, 0.49 comes from the vibration at 197 cm⁻¹ (kinetic energy 59% Ga and 32% Te), 0.38 from that at 220 cm⁻¹ (51% Ga and 43% Se) and 0.34 from that at 234 cm⁻¹ (57% Ga and 40% Se). The lowest vibration that adds 0.1 or more is at 113 cm⁻¹ (47% Se, 30% Ga and 23% Te), and adds 0.25. The polar vibrations' mean frequency, weighted by what each adds and taken over inverse squares, is 170 cm⁻¹. That leaves out those under 71 cm⁻¹, which together add only 0.06.", "The lowest optical vibration's kinetic energy is 49% Te, 18% Se, 17% Zn and 16% Ga, and the highest one's 61% Ga and 35% Se."]}, "run_times": {"this_property": ["r²SCAN+rVV10 finite-difference Γ-point phonons with their ground state (7 atoms, 96 k-points): 2.4 min on 16 vCPUs (AMD EPYC).", "r²SCAN DFPT permittivity and Born charges with their ground state (7 atoms, 96 k-points, 294-point k-mesh for the density and further k-points of its own for the field's response): 2.7 min on 16 vCPUs (AMD EPYC).", "Together these used 83 vCPU-minutes."]}}